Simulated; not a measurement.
{"formula": "AgGaTeS", "space_group": "Cc", "property": "Pockels effect", "method": {"name": "r²SCAN perturbation theory for χ⁽²⁾, the Raman tensors and the Born charges, and r²SCAN+rVV10 finite displacements for the vibrations at Γ, in a clamped cell at 0 K and at low optical frequency", "program": "The DFT code, with our own scripts for combining those by Veithen, Gonze and Ghosez's formula", "known_error": "In our tests on three crystals whose gaps in r²SCAN are under 1.5 eV, CdSe's r was 0.9 times the measured one, GaAs's 1.4 times, and CuCl's had the wrong sign."}, "notes": ["r is in Voigt's notation, with x along a, y along b and z normal to both. Symmetry gives the entries that aren't listed, and all change sign in the inverted crystal.", "Each largest value is over all polarisations of the light and directions of the field. The field's sense, which isn't given, is the one that makes r positive, and its parts' signs follow that.", "A field E changes the refractive index n by −n³rE/2.", "The electrons' and the ions' parts are given for the six largest entries only.", "The values leave out spin–orbit coupling.", "The remaining notes are on the crystal's structure and ground state.", "r²SCAN+rVV10 puts Cu's and Ag's filled d levels too high, so such a compound's gap is typically 0.6 to 1.1 eV too narrow, and can close."], "values": {"largest_r_pm_per_V": 7.32, "largest_n3r_pm_per_V": 175, "largest_n3r_over_the_permittivity_along_the_field_pm_per_V": 15.7, "of_the_largest_r": {"light_polarised": "at θ = 51° from z and φ = 0° from x", "field": "at θ = 50° from z and φ = 0° from x", "electrons_part_pm_per_V": 6.06, "ions_part_pm_per_V": 1.26, "clamped_permittivity_along_the_field": 11.2, "vibrations_that_give_most": [{"frequency_cm-1": 291, "part_pm_per_V": 0.72, "kinetic_energy": "73% on S and 26% on Ga"}, {"frequency_cm-1": 230, "part_pm_per_V": 0.65, "kinetic_energy": "81% on S and 12% on Ag"}, {"frequency_cm-1": 184, "part_pm_per_V": -0.37, "kinetic_energy": "49% on Ga, 32% on Te and 19% on S"}]}, "r_pm_per_V": {"r42": -4.72, "r51": 4.55, "r23": -4.43, "r13": 4.11, "r53": 2.56, "r31": 1.85, "r62": 1.09, "r21": 0.87, "r11": 0.69, "r33": -0.68}, "electrons_parts_pm_per_V": {"r42": -3.89, "r51": 3.5, "r23": -3.82, "r13": 3.44, "r53": 2.19, "r31": 2.07}, "ions_parts_pm_per_V": {"r42": -0.84, "r51": 1.05, "r23": -0.61, "r13": 0.67, "r53": 0.37, "r31": -0.23}, "refractive_indices_for_light_polarised": {"at θ = 44° from z and φ = 180° from x": 2.796, "along b": 2.85, "at θ = 46° from z and φ = 0° from x": 2.882}}, "structure": {"cell": {"a": 8.519, "b": 8.545, "c": 6.87, "beta": 125.84}, "sites": [["Ag", "4a", 0, 0.152, 0], ["Ga", "4a", 0.0377, 0.3894, 0.5004], ["Te", "4a", 0.1611, 0.1314, 0.7473], ["S", "4a", 0.1377, 0.3969, 0.253]], "relaxed_in": "r²SCAN+rVV10", "starting_structure": "a calculated one, made by putting other elements into a structure from the Materials Project or the Crystallography Open Database and relaxing it with the learned potential PET-OMat"}, "ground_state": {"method": "r²SCAN+rVV10", "program": "dft", "energy_above_hull_meV_per_atom": 27, "magnetic_order": "none"}, "notes_on_the_results": {"notes": ["The electrons' response keeps r²SCAN's own gap, which is about 1.1 eV on its k-mesh, though a mesh can miss the band edges. The cell is clamped, as above its acoustic resonances, so the part that a piezoelectric strain adds is left out.", "The product n³r is largest for about the same light and field as r.", "The ratio of n³r to the clamped permittivity along the field is largest for about the same light and field as r."]}, "run_times": {"this_property": ["r²SCAN DFPT Raman tensors and χ⁽²⁾ with their ground state (8 atoms, 4×4×4 k-mesh, 900-point k-mesh for the density and further k-points of its own for the field's response): 23 min on 16 vCPUs (AMD EPYC).", "r²SCAN+rVV10 finite-difference Γ-point phonons with their ground state (8 atoms, 5×5×5 k-mesh): 1.8 min on 16 vCPUs (AMD EPYC).", "r²SCAN DFPT permittivity and Born charges with their ground state (8 atoms, 5×5×5 k-mesh, 648-point k-mesh for the density and further k-points of its own for the field's response): 2.4 min on 16 vCPUs (AMD EPYC).", "Together these used 7.2 vCPU-hours."]}}